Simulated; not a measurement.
{"material": "amorphous Ba₀.₉Lu₀.₁O₁.₀₅ on 4H-SiC", "family": "amorphous insulators on GaN and silicon carbide", "design": {"channel": "4H-SiC", "host": "Ba", "guest": "Lu", "share": 0.1, "nitrogen": 0}, "what": "one cell of amorphous Ba₀.₉Lu₀.₁O₁.₀₅", "formula": "Ba40Lu4O46", "method": "Quenched from the melt with the learned potential PET-MAD, which also gave the vibrations, and relaxed with its cell in r²SCAN (our DFT code). The gap with vibrations is from one snapshot, so its difference from the gap at rest is noisy. A gap is at Γ. It passes over one filled level for every 20 anions, and up to as many empty ones that are spread over fewer than ten atoms. Our DFT code is version 0.2.0, and VASP is version 6.6.1, in our patched build r10. PET-MAD gives forces in two ways, as the gradient of its energy and by a quicker direct prediction, which needn't agree with it. This cell was quenched with the gradient, and the glasses in the method's own check against measurements with the direct forces. The optical permittivity is from r²SCAN in VASP.", "check_against_measurements": {"summary": "Barriers for holes were compared with 18 photoemission values from three groups, mostly of simple oxides on GaN. A change of insulator within one group's values was 0.63 eV off, against 1.03 eV for predicting no change, but among the metal oxides alone it was hardly better than predicting no change. Barriers for electrons failed the same check (1.6 eV off, no better than no change), and oxynitrides, the interface's own dipole and the other properties are unchecked.", "properties": {"barrier for holes": {"bar": "missed, with an error in a change of 0.63 eV, where 0.5 was allowed and predicting no change gives 1.03", "least_change_taken_as_resolved": "0.65 eV"}}, "failed": {"barrier for electrons": "an error in a change of 1.63 eV, against a bar of 0.50 and 1.60 for predicting no change"}}, "known_limit": "Against 12 measured cases on GaN and SiC, ten of this method's conduction edges were within about 0.8 eV, as often high as low. MgO's was about 3 eV too low, and that of an oxide of Al and Ti 1.5 eV too high. So a change in the barrier for electrons between insulators was no better than predicting none.", "caveats": ["By our own rule, a cell is partly crystallised if its cations' strongest Bragg peak is over half a perfect crystal's. Glassy ones have 0.15 to 0.4 of it, and some lie between.", "The hybrid's gaps of these glasses can miss those of real films by about 2 eV either way. Silica's is 9.9 eV against a measured 8.9 (Afanas'ev and Stesmans, 2000), and MgO's barriers on GaN are 2.3 eV for holes and 0.1 for electrons, against a measured 1.2 and 2.8 (Supardan and colleagues, 2019)."], "quench_ps": 13.8, "partly_crystallised": false, "density_g_cm3": 5.442, "optical_permittivity_zz": 3.642, "gap_ev": {"r2scan": 2.356, "hse06": 3.24, "dielectric_dependent_pbe0": 4.162, "dielectric_dependent_pbe0_with_vibrations": 3.852}, "cations": {"Ba": {"anions_around": 4.775, "median_bond_angstrom": 2.641}, "Lu": {"anions_around": 4.75, "median_bond_angstrom": 2.156}}, "largest_force_left_ev_angstrom": 0.054, "structure_from_learned_potential": {"lattice_angstrom": [[12.929, 0.0, 0.0], [0.0, 12.929, 0.0], [0.0, 0.0, 12.929]], "sites_fractional": [["Ba", 0.3127, 0.3524, 0.8373], ["O", 0.6588, 0.8559, 0.0881], ["O", 0.7789, 0.2855, 0.4287], ["Ba", 0.5886, 0.302, 0.5655], ["Ba", 0.7558, 0.6451, 0.5959], ["O", 0.8361, 0.6707, 0.9902], ["Ba", 0.1686, 0.1039, 0.3108], ["O", 0.1617, 0.8078, 0.5873], ["Lu", 0.2168, 0.8493, 0.1523], ["O", 0.0492, 0.6092, 0.3208], ["Ba", 0.5463, 0.5645, 0.8104], ["Ba", 0.6715, 0.5591, 0.0898], ["Ba", 0.6916, 0.8754, 0.3048], ["O", 0.1588, 0.0026, 0.0908], ["Ba", 0.4914, 0.7607, 0.1337], ["Ba", 0.4454, 0.2992, 0.1568], ["O", 0.2512, 0.1524, 0.4795], ["Ba", 0.1109, 0.2422, 0.6091], ["Ba", 0.4922, 0.127, 0.7816], ["O", 0.7212, 0.4554, 0.9029], ["O", 0.7181, 0.2669, 0.7107], ["Ba", 0.1578, 0.3416, 0.0778], ["O", 0.3137, 0.7345, 0.2284], ["O", 0.2596, 0.3595, 0.2512], ["Lu", 0.6587, 0.3183, 0.8479], ["O", 0.9846, 0.1265, 0.344], ["O", 0.6533, 0.7724, 0.484], ["Ba", 0.821, 0.0962, 0.7977], ["Ba", 0.6363, 0.0487, 0.043], ["Ba", 0.3158, 0.3498, 0.4311], ["Ba", 0.8531, 0.1071, 0.4794], ["Ba", 0.2702, 0.6499, 0.6504], ["O", 0.3367, 0.8567, 0.0315], ["O", 0.2008, 0.483, 0.9414], ["Ba", 0.1032, 0.9153, 0.9256], ["O", 0.3266, 0.0172, 0.8087], ["O", 0.6063, 0.9636, 0.8055], ["Ba", 0.4341, 0.8544, 0.8553], ["Ba", 0.2661, 0.6622, 0.9485], ["Ba", 0.0231, 0.8046, 0.3844], ["O", 0.5375, 0.6722, 0.9696], ["O", 0.6576, 0.0342, 0.422], ["O", 0.3922, 0.6841, 0.78], ["Ba", 0.447, 0.0913, 0.4105], ["O", 0.5071, 0.3494, 0.8018], ["O", 0.3115, 0.2545, 0.9997], ["O", 0.7181, 0.1965, 0.9333], ["O", 0.9616, 0.4772, 0.9438], ["Ba", 0.6568, 0.4238, 0.3295], ["Ba", 0.0754, 0.5446, 0.5133], ["Ba", 0.2905, 0.796, 0.4176], ["O", 0.1336, 0.6567, 0.7975], ["O", 0.1557, 0.4071, 0.7158], ["O", 0.9221, 0.9621, 0.9225], ["O", 0.4884, 0.1294, 0.5995], ["O", 0.8681, 0.7969, 0.272], ["Ba", 0.0021, 0.7536, 0.6906], ["Ba", 0.6936, 0.8024, 0.8979], ["Ba", 0.8624, 0.3612, 0.6176], ["Ba", 0.8589, 0.8481, 0.0859], ["Ba", 0.2296, 0.5636, 0.2678], ["O", 0.7212, 0.6547, 0.7814], ["O", 0.6126, 0.6277, 0.2691], ["O", 0.4903, 0.1083, 0.1688], ["O", 0.6361, 0.5082, 0.5189], ["Lu", 0.0775, 0.5033, 0.8226], ["O", 0.7744, 0.044, 0.1769], ["O", 0.4954, 0.2943, 0.3754], ["O", 0.935, 0.6883, 0.5224], ["Ba", 0.3324, 0.0652, 0.0255], ["Ba", 0.6713, 0.1699, 0.279], ["Ba", 0.9621, 0.0814, 0.1462], ["Ba", 0.5904, 0.9325, 0.582], ["O", 0.0292, 0.3661, 0.4932], ["O", 0.9334, 0.1762, 0.6486], ["O", 0.1802, 0.9082, 0.3064], ["O", 0.411, 0.91, 0.51], ["O", 0.9351, 0.5466, 0.7293], ["O", 0.11, 0.7642, 0.0638], ["Ba", 0.8278, 0.3413, 0.0532], ["Ba", 0.9862, 0.5985, 0.1], ["O", 0.6341, 0.3592, 0.1463], ["Ba", 0.8328, 0.6248, 0.3424], ["Ba", 0.5224, 0.6415, 0.4348], ["Ba", 0.9514, 0.3335, 0.319], ["Ba", 0.2748, 0.996, 0.6167], ["O", 0.8412, 0.4882, 0.2041], ["Lu", 0.8365, 0.5632, 0.864], ["O", 0.9882, 0.2636, 0.1332], ["O", 0.2864, 0.5681, 0.4545]]}, "structure_after_r2scan": {"lattice_angstrom": [[13.207, 0.494, 0.238], [0.494, 12.684, 0.048], [0.238, 0.048, 12.644]], "sites_fractional": [["Ba", 0.3391, 0.37, 0.8466], ["O", 0.5707, 0.916, 0.0999], ["O", 0.7712, 0.3273, 0.4381], ["Ba", 0.5709, 0.2586, 0.5803], ["Ba", 0.7952, 0.6811, 0.5887], ["O", 0.8401, 0.6455, 0.9951], ["Ba", 0.1363, 0.0881, 0.3287], ["O", 0.2534, 0.7996, 0.6507], ["Lu", 0.2053, 0.8418, 0.1654], ["O", 0.9829, 0.578, 0.329], ["Ba", 0.5713, 0.5685, 0.7705], ["Ba", 0.665, 0.5211, 0.0726], ["Ba", 0.6882, 0.9398, 0.2708], ["O", 0.1895, 0.0189, 0.1387], ["Ba", 0.4806, 0.748, 0.1275], ["Ba", 0.4383, 0.3245, 0.1446], ["O", 0.2534, 0.1573, 0.4655], ["Ba", 0.1268, 0.2436, 0.6133], ["Ba", 0.4649, 0.1031, 0.8153], ["O", 0.7238, 0.4452, 0.8481], ["O", 0.7295, 0.2302, 0.6893], ["Ba", 0.1719, 0.2896, 0.0868], ["O", 0.3114, 0.7316, 0.2344], ["O", 0.2501, 0.3858, 0.2344], ["Lu", 0.6732, 0.2938, 0.8325], ["O", 0.9527, 0.0458, 0.364], ["O", 0.7156, 0.792, 0.4272], ["Ba", 0.8656, 0.0694, 0.7823], ["Ba", 0.6293, 0.1085, 0.0468], ["Ba", 0.2983, 0.3669, 0.4218], ["Ba", 0.8333, 0.1348, 0.494], ["Ba", 0.2728, 0.5962, 0.6631], ["O", 0.2988, 0.8451, 0.0129], ["O", 0.1662, 0.457, 0.9676], ["Ba", 0.1685, 0.0025, 0.9348], ["O", 0.3079, 0.0105, 0.8041], ["O", 0.5579, 0.9204, 0.789], ["Ba", 0.3992, 0.8166, 0.8296], ["Ba", 0.2433, 0.6373, 0.9659], ["Ba", 0.9701, 0.8412, 0.3777], ["O", 0.5441, 0.6904, 0.9445], ["O", 0.6495, 0.0894, 0.4412], ["O", 0.3755, 0.565, 0.8191], ["Ba", 0.4449, 0.101, 0.3994], ["O", 0.5233, 0.3068, 0.7849], ["O", 0.3546, 0.2141, 0.0021], ["O", 0.7591, 0.1736, 0.9149], ["O", 0.9468, 0.437, 0.924], ["Ba", 0.6285, 0.473, 0.4012], ["Ba", 0.0468, 0.5598, 0.5237], ["Ba", 0.279, 0.7788, 0.4343], ["O", 0.1238, 0.6382, 0.8138], ["O", 0.1855, 0.4065, 0.7173], ["O", 0.9973, 0.9416, 0.881], ["O", 0.4679, 0.1023, 0.6187], ["O", 0.859, 0.8526, 0.1981], ["Ba", 0.0648, 0.808, 0.7195], ["Ba", 0.6741, 0.8126, 0.9163], ["Ba", 0.8669, 0.3585, 0.6333], ["Ba", 0.9451, 0.8044, 0.0214], ["Ba", 0.1794, 0.5812, 0.261], ["O", 0.7402, 0.6784, 0.7747], ["O", 0.6113, 0.6285, 0.2493], ["O", 0.4904, 0.1462, 0.2088], ["O", 0.6116, 0.5873, 0.5595], ["Lu", 0.0759, 0.483, 0.8224], ["O", 0.7604, 0.1061, 0.1759], ["O", 0.4921, 0.3374, 0.3969], ["O", 0.9692, 0.7613, 0.5623], ["Ba", 0.3837, 0.0339, 0.0924], ["Ba", 0.6624, 0.24, 0.2866], ["Ba", 0.9397, 0.0513, 0.1683], ["Ba", 0.5981, 0.9477, 0.5839], ["O", 0.0244, 0.3628, 0.5018], ["O", 0.9615, 0.1708, 0.6592], ["O", 0.1524, 0.8829, 0.3293], ["O", 0.4446, 0.9, 0.47], ["O", 0.9407, 0.5288, 0.7155], ["O", 0.105, 0.733, 0.1114], ["Ba", 0.8451, 0.3002, 0.0431], ["Ba", 0.9807, 0.5313, 0.0875], ["O", 0.6265, 0.3267, 0.0826], ["Ba", 0.8053, 0.6665, 0.2632], ["Ba", 0.5475, 0.7256, 0.4242], ["Ba", 0.9363, 0.3707, 0.324], ["Ba", 0.3057, 0.9956, 0.6068], ["O", 0.8195, 0.4633, 0.1774], ["Lu", 0.8361, 0.5563, 0.849], ["O", 0.9975, 0.2455, 0.1616], ["O", 0.2341, 0.5738, 0.454]]}, "run_times": ["r²SCAN and HSE06 on the channel's crystal in our DFT code (8 atoms): 8 s on 16 vCPUs (Intel Xeon).", "melt and quench of the insulator on the channel with PET-MAD, 10 runs (264 atoms): 1,181 to 5,324 s each on 16 vCPUs (AMD EPYC).", "r²SCAN relaxation of the stack in our DFT code, 10 runs (360 atoms): 387 to 1,243 s each on 16 vCPUs (AMD EPYC, Intel Xeon).", "melt, quench and vibrations of the glass with PET-MAD, on its energy's gradient, 6 runs (90 atoms): 2,206 to 3,246 s each on 4 vCPUs (AMD EPYC).", "r²SCAN relaxation of the glass in our DFT code, 6 runs (90 atoms): 329 to 1,284 s each on 16 vCPUs (AMD EPYC, Intel Xeon).", "levels of the glass in our DFT code, once with HSE06 and twice with dielectric-dependent PBE0, 6 runs (90 atoms): 403 to 1,013 s each on 16 vCPUs (AMD EPYC, Intel Xeon)."]}